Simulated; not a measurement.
{"formula": "ZnTi(BO3)2", "space_group": "P2_1/c", "property": "band gap", "method": {"name": "HSE06, without phonons or spin–orbit coupling, but for the values that name the coupling", "program": "dft"}, "notes": ["Coordinates of k are in the reciprocal axes of the conventional cell."], "values": {"band_gap_eV": 4.39, "gap_type": "indirect", "valence_top_at": "Γ", "conduction_bottom_at": "zone-boundary point k = (0.5, 0.5, −0.5)", "least_direct_gap_eV": 4.42, "least_direct_gap_at": "Γ", "band_gap_with_spin_orbit_eV": 4.39}, "structure": {"cell": {"a": 4.433, "b": 5.65, "c": 8.614, "beta": 119.54}, "sites": [["Zn", "2a", 0, 0, 0], ["Ti", "2d", 0.5, 0, 0.5], ["B", "4e", 0.2483, 0.1294, 0.7472], ["O", "4e", 0.0642, 0.6735, 0.904], ["O", "4e", 0.2742, 0.1959, 0.9081], ["O", "4e", 0.4766, 0.5385, 0.7628]], "relaxed_in": "r²SCAN", "starting_structure": "a calculated one from the Open Quantum Materials Database"}, "ground_state": {"method": "r²SCAN", "program": "dft", "energy_above_hull_meV_per_atom": 72, "band_gap_eV": 3.02, "magnetic_order": "none"}, "notes_on_the_results": {"notes": ["Spin–orbit coupling doesn't change the gap in r²SCAN on this structure, and so is taken not to change HSE06's."], "on_the_method": {"known_error": "In our tests on 35 oxides of early transition metals to which it gave over 4 eV, HSE06's gap was always wider than the measured one, mostly an edge of absorption, by 1.0 eV on average."}}, "run_times": {"this_property": ["HSE06 single point with band energies (20 atoms, 36 k-points, bands at 9 k-points): 22 s on 16 vCPUs (AMD EPYC).", "r²SCAN+SOC single point with band energies (20 atoms, 48 k-points, with a search for the band edges over many further k-points): 12 s on 16 vCPUs (AMD EPYC).", "Together these used 9.1 vCPU-minutes.", "Of these, the runs added for a study of the band edges with spin–orbit coupling (methods run: r²SCAN+SOC) used 3.2 vCPU-minutes.", "A calculation may also rest on runs that weren't added for it."]}}